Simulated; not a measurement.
{"formula": "RbLiGe2Cl6", "space_group": "C2/c", "property": "relaxed structure and formation energy", "method": {"name": "r²SCAN+rVV10", "program": "dft"}, "notes": ["DFT took every step of the relaxation. No distortion of lower symmetry was looked for, except any that an order of spins or orbitals brings, so the crystal may be unstable against one.", "The hull is built from a list of measured and predicted phases of these elements, in the same method. Most of those were relaxed by a learned potential and then loosely by DFT, which in a few left the potential's cell as it was.", "A label such as Cl1 counts that element's sites, in the structure's order.", "The formation energy is relative to bcc Rb, bcc Li, diamond Ge and Cl₂ molecules.", "Our list of phases has no other structure of this formula, so none was compared.", "The gap of a halide in r²SCAN+rVV10 is typically 25 to 35% too narrow, by our tests."], "caution": "Some of these results are doubtful; see the notes after them.", "values": {"formation_energy_eV_per_atom": -1.442, "energy_above_hull_meV_per_atom": 55, "cohesive_energy_eV_per_atom": 3.29, "band_gap_eV": 4.02, "gap_is_direct": false, "least_direct_gap_eV": 4.04, "density_g_per_cm3": 2.79, "volume_Å3_per_atom": 26.78, "magnetic_order": "none", "dimensions_of_bonding": 3, "is_polar": false, "nearest_neighbours_Å": {"Ge–Cl": 2.31, "Li–Cl": 2.4, "Rb–Cl": 3.29}, "neighbours": {"Rb": "8 Cl at 3.29 to 3.56 Å", "Li": "4 Cl (2 at 2.40 and 2 at 2.45 Å) [LiCl₄ tetrahedron, angles 96 to 120°]", "Ge": "3 Cl (1 at 2.31, 1 at 2.37 and 1 at 2.38 Å) [GeCl₃ trigonal pyramid]", "Cl1": "1 Ge at 2.37 Å and 1 Li at 2.40 Å", "Cl2": "1 Ge at 2.38 Å, 1 Li at 2.45 Å and 2 Rb at 3.35 and 3.56 Å", "Cl3": "1 Ge at 2.31 Å and 2 Rb at 3.29 and 3.53 Å"}, "shortest_distances_of_other_pairs_Å": {"Ge–Ge": 3.8, "Rb–Ge": 3.95}, "lowest_mixture_of_other_formulas": [{"formula": "RbGeCl3", "space_group": "P2_1/m", "share_of_atoms": 0.5, "formation_energy_eV_per_atom": -1.565, "structure_is_from": "the Materials Project"}, {"formula": "GeCl4", "space_group": "P2_1/c", "share_of_atoms": 0.25, "formation_energy_eV_per_atom": -1.155, "structure_is_from": "the Materials Project"}, {"formula": "LiCl", "space_group": "Fm-3m", "share_of_atoms": 0.2, "formation_energy_eV_per_atom": -2.126, "structure_is_from": "the Materials Project"}, {"formula": "Ge", "share_of_atoms": 0.05}], "energy_above_that_mixture_meV_per_atom": 55}, "structure": {"cell": {"a": 11.621, "b": 11.424, "c": 9.011, "beta": 116.46}, "sites": [["Rb", "4e", 0, 0.172, 0.25], ["Li", "4e", 0, 0.783, 0.25], ["Ge", "8f", 0.1585, 0.4602, 0.183], ["Cl", "8f", 0.1402, 0.3564, -0.0538], ["Cl", "8f", 0.117, 0.0736, 0.6667], ["Cl", "8f", 0.1858, 0.3627, 0.5788]], "relaxed_in": "r²SCAN+rVV10", "before_relaxation": {"source": "a calculated one from the Alexandria database", "space_group": "C2/c", "cell": {"a": 11.487, "b": 14.988, "c": 9.518, "beta": 118.91}, "sites": [["Rb", "4e", 0, 0.0832, 0.25], ["Li", "4e", 0, 0.7833, 0.25], ["Ge", "8f", 0.1438, 0.4135, 0.1824], ["Cl", "8f", 0.1068, 0.2883, 0.0143], ["Cl", "8f", 0.1143, 0.1099, 0.6591], ["Cl", "8f", 0.1713, 0.4734, 0.531]]}}, "notes_on_the_results": {"notes": ["The crystal's relaxation moved far from the starting structure.", "Through its 4 Cl, Li shares corners with 4 Ge. Through its 3 Cl, Ge shares corners with 2 Li. That count leaves out Rb.", "Started from a learned potential's guess instead, DFT relaxes the crystal into another form, which isn't clearly lower.", "No moments survive from a start with parallel spins.", "The band gap is indirect, from a point near k = (1.03, 0.03, −0.25) to a point near k = (0.44, 0, −0.05). The least direct gap lies at the zone-boundary point k = (0, 1, 0). Here k is in the reciprocal axes of the conventional cell."], "on_the_method": {"known_error": "On compounds with a large volume per atom in our tests, it missed measured formation enthalpies by 0.06 eV per atom and volumes by 1.7% on average. Its competing phases and elements may have used any of our builds. Put on one zero, their energies agreed within 0.13 meV per atom in nine of ten, but about one magnetic run in fifty ended in another state."}}, "run_times": {"relaxation_and_ground_state": ["The learned potential PET-MAD, first guess at the structure, which DFT may not use (20 atoms): 20 s on 4 vCPUs (AMD EPYC).", "r²SCAN+rVV10 single point, 4 runs (20 atoms): from 13 s (18 k-points, spin-polarised) to 16 s (16 k-points, spin-polarised) on 16 vCPUs (Intel Xeon), summing to 56 s.", "r²SCAN+rVV10 relaxation, 4 runs (20 atoms): from 9 s (12 k-points, 2 steps) to 22 s (12 k-points, 14 steps) on 16 vCPUs (Intel Xeon), summing to 67 s.", "r²SCAN+rVV10 single point with band energies, 3 runs (20 atoms, 18 k-points): from 13 s (bands at 25 k-points) to 18 s (bands at 60 k-points) on 16 vCPUs (Intel Xeon), summing to 46 s.", "Together these used 46 vCPU-minutes."]}}